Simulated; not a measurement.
{"formula": "Eu2(CO3)2(C2O4)·2H2O", "space_group": "Amm2", "property": "a calculation that gave no result", "of": {"calculation": "magnetocrystalline anisotropy", "settings": {"functional": "r2SCAN", "self-consistent": true}}, "method": {"name": "magnetocrystalline anisotropy, for the crystal as relaxed in r²SCAN", "program": "dft"}, "notes": ["The remaining notes are on the crystal's structure and ground state.", "r²SCAN puts Eu's filled 4f levels too high, which narrows the gap of a compound of divalent Eu or closes it, and its volume can be 5% too small. It also binds trivalent Eu too weakly, by about 0.6 eV for each Eu atom beyond its usual error, in our test against measurement.", "Beside the open 4f shell of trivalent Ce, Eu or Yb, the gap in r²SCAN usually opens at the 4f levels, and was 4 to 8 times too narrow in our tests on five oxides.", "r²SCAN can choose the wrong magnetic order, or give one to a crystal that really has none."], "caution": "The crystal's structure or ground state is in some doubt; see the notes after the results.", "structure": {"cell": {"a": 4.841, "b": 15.294, "c": 7.972}, "sites": [["Eu", "4d", 0, 0.2078, 0], ["H", "4d", 0, 0.0977, 0.4013], ["H", "4d", 0, 0.0975, 0.6038], ["C", "2a", 0, 0, 0.101], ["C", "2a", 0, 0, 0.9054], ["C", "4e", 0.5, 0.2289, 0.1906], ["O", "4d", 0, 0.0732, 0.1717], ["O", "4d", 0, 0.0731, 0.8341], ["O", "4d", 0, 0.1333, 0.5028], ["O", "4e", 0.5, 0.1872, 0.0493], ["O", "8f", 0.2665, 0.2492, 0.2525]], "relaxed_in": "r²SCAN", "starting_structure": "a measured one from the Crystallography Open Database"}, "ground_state": {"method": "r²SCAN", "program": "dft", "energy_above_hull_meV_per_atom": 15, "magnetic_order": "ferrimagnetic"}, "notes_on_the_results": {"notes": ["The anisotropy is not settled, since the spins' response to spin–orbit coupling comes out unstable. An unstable response may be the method's fault, or the calculated collinear order may be no minimum.", "The remaining notes are on the crystal's structure and ground state.", "Its Eu has a moment of about 6 μB, which marks it as trivalent, or nearly so. The real trivalent ion has no moment in its ground state, since its orbital moment, which is left out here, cancels its spin. r²SCAN also puts its one empty majority-spin 4f level at or just above the Fermi level, which closes any real gap or makes it far too narrow.", "Its opposed Eu moments are equal, as in an antiferromagnet, and it counts as ferrimagnetic only because the cell that was calculated lacks the symmetry that relates their sites in the structure that is given.", "In its magnetic order, a distortion shifts atoms by up to 0.10 Å, which is averaged out in the structure that is given."]}, "run_times": {"this_calculation": ["r²SCAN single point with force-theorem magnetic anisotropy, stopped by an error, 3 runs (44 atoms, 30 k-points, spin-polarised): 6.6 to 23 min each on 16 vCPUs (AMD EPYC), summing to 39 min."]}}